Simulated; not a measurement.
{"material": "amorphous Hf₇₇Ti₁₂Si₁₁ oxide", "nominal_atomic_percent": {"Hf": 25.67, "O": 66.67, "Si": 3.67, "Ti": 4.0}, "how_its_cells_were_made": "The learned potential PET-MAD-S 1.6 cooled 6 melts of about 100 atoms (starting temperature 4100 to 4500 K) at 91 to 98 K/ps, with its pressure corrected to DFT's, to 45% of their starting temperature, and then to 300 K in a few ps. VASP, in r²SCAN+rVV10 without spin, then relaxed each glass's atoms and volume at 0 K. Springs kept the hot anions from pairing. So fast a quench leaves more disorder than a real glass has, and the composition may really crystallise or unmix.", "cell": "Number 6 of 6. One cell's values scatter about the glass's.", "atoms_in_the_cell": {"Hf": 26, "O": 66, "Si": 3, "Ti": 4}, "structure": {"method": "A learned potential's quench, last relaxed in r²SCAN+rVV10 by our DFT code.", "cubic_cell_side_angstrom": 10.638, "positions_angstrom": {"Hf": [[6.6, 3.13, 3.87], [2.13, 7.95, 1.67], [3.98, 6.57, 4.49], [6.34, 1.78, 0.79], [1.57, 4.32, 3.61], [10.55, 10.22, 3.57], [9.85, 7.19, 10.34], [7.03, 10.51, 3.13], [6.97, 6.83, 2.51], [8.6, 2.78, 8.85], [3.81, 2.11, 6.09], [6.57, 5.17, 9.87], [4.38, 10.13, 8.56], [4.19, 4.98, 1.72], [1.24, 1.63, 8.95], [1.71, 4.79, 10.21], [3.27, 0.87, 3.13], [7.1, 8.12, 8.59], [3.61, 6.37, 8.33], [4.94, 9.56, 0.96], [9.13, 10.38, 0.47], [9.15, 5.1, 4.67], [6.09, 4.97, 6.68], [7.37, 0.12, 6.4], [1.51, 9.14, 9.63], [0.49, 2.12, 5.95]], "O": [[2.18, 2.57, 4.71], [6.05, 9.75, 7.45], [0.43, 0.18, 7.18], [8.1, 6.47, 9.4], [2.87, 2.95, 9.64], [0.94, 8.37, 3.26], [3.74, 8.53, 4.78], [3.17, 8.78, 0.15], [9.95, 8.92, 5.09], [10.63, 3.85, 5.12], [0.03, 5.83, 3.41], [5.38, 3.3, 2.17], [5.22, 3.47, 5.5], [3.42, 10.47, 6.65], [2.11, 2.22, 7.19], [10.51, 3.46, 2.29], [6.1, 8.6, 2.43], [2.11, 4.79, 1.61], [3.55, 4.64, 3.64], [3.11, 9.76, 2.24], [4.91, 0.56, 10.35], [1.92, 10.55, 4.49], [9.87, 6.59, 5.9], [7.28, 4.16, 8.17], [9.96, 0.99, 4.79], [3.73, 5.48, 10.31], [7.17, 6.9, 6.63], [0.09, 8.16, 8.53], [8.28, 6.94, 4.02], [10.34, 2.7, 7.9], [5.79, 5.9, 3.83], [8.23, 1.48, 10.34], [4.46, 1.02, 4.64], [4.52, 4.21, 7.95], [7.9, 1.51, 7.6], [5.72, 6.45, 8.59], [5.99, 5.86, 1.04], [7.5, 1.84, 2.48], [8.76, 6.53, 1.38], [1.36, 6.94, 10.63], [1.52, 8.5, 6.1], [5.55, 3.21, 10.08], [8.86, 9.8, 2.57], [7.26, 9.33, 4.85], [2.54, 0.16, 9.19], [3.16, 8.34, 8.34], [8.01, 3.94, 0.19], [0.05, 0.17, 9.76], [0.59, 2.74, 10.58], [7.04, 10.43, 0.99], [3.66, 6.92, 2.36], [5.61, 8.78, 9.78], [5.17, 0.6, 2.26], [6.98, 1.28, 4.79], [4.4, 6.19, 6.4], [8.56, 9.14, 7.18], [10.29, 5.14, 10.53], [10.63, 0.81, 1.81], [1.89, 5.44, 8.36], [1.99, 6.08, 4.87], [8.49, 8.83, 9.99], [7.58, 4.19, 5.46], [4.67, 1.66, 7.99], [8.05, 4.51, 2.95], [0.16, 8.86, 0.68], [2.15, 2.2, 2.1]], "Si": [[0.64, 2.26, 1.5], [2.72, 9.51, 5.55], [4.36, 2.95, 8.97]], "Ti": [[10.54, 9.17, 6.97], [0.57, 7.21, 4.69], [9.2, 4.66, 1.38], [8.24, 7.91, 5.55]]}}, "density": {"method": "The volume that VASP's r²SCAN+rVV10 gave after the learned potential's quench.", "known_error": "It was 4% from the measured density (root mean square) in 45 oxide glasses and dense films.", "g_per_cm3": 8.24}, "thermal_conductivity": {"method": "Calculated by the harmonic theory of Allen and Feldman, in r²SCAN+rVV10 without spin, by our plane-wave PAW DFT code. That relaxed the cell's atoms again at its volume, to 0.003 eV/Å, and found its force constants by perturbation theory, at 500 eV and Γ. They were interpolated to 4×4×4 wavevectors, with the long-ranged forces of the Born charges. A mode's diffusivity sums its couplings to the others by the heat flux, and we gave that sum's delta function a Gaussian's standard deviation of 1.2 meV, which is four spacings of the lower half of the modes. The modes have Bose–Einstein statistics, and the structure is frozen at every temperature. Anharmonicity, the long free paths of sound waves, any electrons' heat and a film's interfaces are left out.", "known_error": "It usually reads low, and it failed its check on films. For about 55 bulk oxide glasses at room temperature, it gave a median 0.8 of the measured value, and 0.65 to 1.1 for eight in ten. About a quarter of those were measured as diffusivities, which we multiplied by our own heat capacities. For 19 oxide and nitride films the median was 0.8 too, but that range was 0.5 to 1.6, and it predicted the changes between one laboratory's films no better than assuming none. In–Zn and In–Ga–Zn oxides read 0.45 to 0.75, and no oxide of Hf or Zr could be checked. Other temperatures are nearly unchecked, and the cold values can be much lower still, as Si₃N₄'s was at 100 K.", "cautions": ["Some of these results are doubtful; see the notes after them."], "at_300_k_w_per_m_k": 0.81, "along_x_y_and_z_at_300_k_w_per_m_k": [0.823, 0.773, 0.835], "by_temperature_w_per_m_k": {"100 K": 0.39, "150 K": 0.54, "200 K": 0.658, "250 K": 0.746, "300 K": 0.81, "400 K": 0.893, "500 K": 0.94, "600 K": 0.968}, "notes_on_the_results": {"cautions": ["In this cell, some interpolated modes away from Γ are imaginary, and are left out."]}}, "dielectric_response": {"method": "Perturbation theory in r²SCAN+rVV10 by our DFT code, on a shifted 2×2×2 mesh, with the ions' part from the harmonic modes at Γ. One soft mode can dominate that part in a cell.", "known_error": "These weren't themselves checked against measurements. In 356 oxide cells both constants were a median 2% above those of a method in VASP, whose static constant erred by about 25% against measured oxides. That one was 1.6 to 1.8 times too high for five of nine films with much La or Zr, and only 0.4 to 0.6 of the four highest measured constants, those of Nb₂O₅, SrTa₂O₆, LaLuO₃ and a bismuth borate.", "electronic_dielectric_constant": 4.3, "static_dielectric_constant": 18.8, "mean_born_charges_e": {"Hf": 5.02, "O": -2.42, "Si": 3.61, "Ti": 4.59}}, "run_times": ["r²SCAN+rVV10 relaxation, perturbation theory with a field and Allen–Feldman sums in our DFT code (99 atoms): 914 s on 16 vCPUs (AMD EPYC)."]}